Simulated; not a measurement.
{"formula": "Sr2Ni8P", "space_group": "Amm2", "property": "relaxed structure and formation energy", "method": {"name": "r²SCAN", "program": "dft", "known_error": "On magnetic metals in our tests, it missed measured formation enthalpies by 0.08 eV per atom and volumes by 2% on average. Its competing phases and elements may have used any of our builds. Put on one zero, their energies agreed within 0.13 meV per atom in nine of ten, but about one magnetic run in fifty ended in another state."}, "notes": ["A learned potential took the relaxation's first steps, and DFT finished it. No distortion of lower symmetry was looked for, except any that an order of spins or orbitals brings, so the crystal may be unstable against one.", "The hull is built from a list of measured and predicted phases of these elements, in the same method. Most of those were relaxed by a learned potential and then loosely by DFT, which in a few left the potential's cell as it was.", "In our tests the cohesive energies of 22 transition metals missed by 0.4 eV per atom on average, and a compound carries its elements' errors in proportion.", "The states at the Fermi level are averaged over about 0.1 eV.", "A label such as Ni1 counts that element's sites, in the structure's order.", "The formation energy is relative to fcc Sr (ferromagnetic in r²SCAN, unlike the real metal; the moments lower that metal by about 8 meV per Sr atom), ferromagnetic fcc Ni and black P (measured enthalpies usually start from red P or else from white P, which lies higher).", "Our list of phases has no other structure of this formula, so none was compared.", "r²SCAN can give a metal moments that are too large, or that the real one lacks, and can choose the wrong order."], "caution": "Some of these results are doubtful; see the notes after them.", "structure": {"cell": {"a": 3.92, "b": 16.78, "c": 4.875}, "sites": [["Sr", "4d", 0, 0.1178, 0], ["Ni", "2a", 0, 0, 0.4999], ["Ni", "2b", 0.5, 0, 0.8182], ["Ni", "4d", 0, 0.2103, 0.4993], ["Ni", "4e", 0.5, 0.1187, 0.4989], ["Ni", "4e", 0.5, 0.2501, 0.2514], ["P", "2b", 0.5, 0, 0.2872]], "relaxed_in": "r²SCAN", "before_relaxation": {"source": "a calculated one, made by putting other elements into a structure from the Materials Project or the Crystallography Open Database and relaxing it with the learned potential PET-OMat", "space_group": "Amm2", "cell": {"a": 3.921, "b": 16.877, "c": 4.929}, "sites": [["Sr", "4d", 0, 0.1188, 0], ["Ni", "2a", 0, 0, 0.4993], ["Ni", "2b", 0.5, 0, 0.8242], ["Ni", "4d", 0, 0.209, 0.4996], ["Ni", "4e", 0.5, 0.1175, 0.4974], ["Ni", "4e", 0.5, 0.2498, 0.2496], ["P", "2b", 0.5, 0, 0.2842]]}}, "values": {"formation_energy_eV_per_atom": -0.185, "energy_above_hull_meV_per_atom": 109, "cohesive_energy_eV_per_atom": 4.2, "band_gap_eV": 0.0, "states_at_fermi_level_per_eV_per_atom": 0.65, "unenhanced_sommerfeld_coefficient_mJ_per_K2_per_mol_of_atoms": 1.53, "density_g_per_cm3": 7.0, "volume_Å3_per_atom": 14.58, "magnetic_order": "ferromagnetic", "kind_of_order_is_decided_in_this_method": false, "net_moment_μB_per_formula_unit": 2.3, "dimensions_of_bonding": 3, "is_polar": true, "nearest_neighbours_Å": {"Ni–P": 2.22, "Ni–Ni": 2.4, "Sr–Ni": 2.89}, "neighbours": {"Sr": "15 Ni at 2.89 to 3.21 Å and 2 P at 3.12 Å", "Ni1": "2 P at 2.22 Å (124° apart), 6 Ni (2 at 2.50 and 4 at 2.79 Å) and 4 Sr at 3.14 Å", "Ni2": "2 P at 2.29 and 2.59 Å, 4 Ni (2 at 2.50 and 2 at 2.53 Å) and 4 Sr at 2.92 Å", "Ni3": "8 Ni at 2.40 to 2.78 Å and 3 Sr at 2.89 Å", "Ni4": "1 P at 2.24 Å, 7 Ni at 2.49 to 2.79 Å and 4 Sr (2 at 3.12 and 2 at 3.13 Å)", "Ni5": "8 Ni at 2.40 to 2.52 Å and 4 Sr (2 at 3.20 and 2 at 3.21 Å) [icosahedron]", "P": "6 Ni (5 at 2.22 to 2.29 and 1 at 2.59 Å) and 4 Sr at 3.12 Å"}, "shortest_distances_of_other_pairs_Å": {"Sr–Sr": 3.92}, "lowest_mixture_of_other_formulas": [{"formula": "Ni", "share_of_atoms": 0.682}, {"formula": "Sr5P3", "space_group": "P6_3/mcm", "share_of_atoms": 0.242, "formation_energy_eV_per_atom": -1.198, "structure_is_by_analogy": true}, {"formula": "Sr2Ni3", "space_group": "P-3m1", "share_of_atoms": 0.076, "formation_energy_eV_per_atom": -0.048, "structure_is_from": "OQMD"}], "energy_above_that_mixture_meV_per_atom": 109}, "notes_on_the_results": {"notes": ["The magnetic order is undecided, since the lowest states are too close to rank with confidence."]}, "run_times": {"relaxation_and_ground_state": ["The learned potential PET-OMat, first guess at the structure, which DFT may not use (11 atoms): 6 s on 4 vCPUs (Intel Xeon).", "r²SCAN single point, 23 runs: from 20 s (11 atoms, 240 k-points, light settings) to 3.6 min (22 atoms, 128 k-points, spin-polarised, light settings) on 4 vCPUs, summing to 28 min.", "r²SCAN single point, 7 runs (spin-polarised, light settings): from 12 s (11 atoms, 240 k-points) to 84 s (22 atoms, 144 k-points) on 16 vCPUs, summing to 4.9 min.", "r²SCAN single point (22 atoms, 288 k-points, spin-polarised): 6 s on one H100 GPU.", "r²SCAN relaxation (11 atoms, 280 k-points, spin-polarised, 5 steps): 5.1 min on 4 vCPUs (AMD EPYC 7R43).", "r²SCAN relaxation (22 atoms, 288 k-points, spin-polarised, 4 steps): 89 s on 16 vCPUs (AMD EPYC).", "r²SCAN single point, 10 runs (spin-polarised, light settings): from 4.4 min to 44 min (both of those: 11 atoms, 240 k-points) on 4 vCPUs, summing to 2.5 h.", "r²SCAN single point, 6 runs (22 atoms, spin-polarised, light settings): from 80 s (120 k-points) to 4.3 min (144 k-points) on 16 vCPUs, summing to 17 min.", "r²SCAN single point (22 atoms, 144 k-points, spin-polarised, light settings): 15 s on one H100 GPU.", "r²SCAN single point with band energies (11 atoms, 576 k-points, bands at 236 k-points, spin-polarised): 4.2 min on 4 vCPUs (Intel Xeon 6975P-C).", "Together these used 19 vCPU-hours and 21 s of an H100."]}}